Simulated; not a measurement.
{"formula": "Mg5Au4Al", "space_group": "P4/mmm", "property": "relaxed structure and formation energy", "method": {"name": "r²SCAN", "program": "dft", "known_error": "On alloys and other crystals with few anions or none in our tests, it missed measured formation enthalpies by 0.05 eV per atom and volumes by 1.5% on average. Its competing phases and elements may have used any of our builds. Put on one zero, their energies agreed within 0.13 meV per atom in nine of ten, but about one magnetic run in fifty ended in another state."}, "notes": ["A learned potential took the relaxation's first steps, and DFT finished it. No distortion of lower symmetry was looked for, except any that an order of spins or orbitals brings, so the crystal may be unstable against one.", "The values with spin–orbit coupling rest on a further run, with no atom moved. All the others leave it out.", "The hull is built from a list of measured and predicted phases of these elements, in the same method. Most of those were relaxed by a learned potential and then loosely by DFT, which in a few left the potential's cell as it was.", "In our tests the cohesive energies of 22 transition metals missed by 0.4 eV per atom on average, and a compound carries its elements' errors in proportion.", "The states at the Fermi level are averaged over about 0.1 eV.", "A label such as Mg1 counts that element's sites, in the structure's order.", "The formation energy is relative to hcp Mg, fcc Au and fcc Al.", "Our list of phases has no other structure of this formula, so none was compared."], "structure": {"cell": {"a": 3.345, "c": 15.864}, "sites": [["Mg", "1a", 0, 0, 0], ["Mg", "2g", 0, 0, 0.1987], ["Mg", "2g", 0, 0, 0.3931], ["Au", "2h", 0.5, 0.5, 0.1002], ["Au", "2h", 0.5, 0.5, 0.3018], ["Al", "1d", 0.5, 0.5, 0.5]], "relaxed_in": "r²SCAN", "before_relaxation": {"source": "a calculated one from the Alexandria database", "space_group": "P4/mmm", "cell": {"a": 3.394, "c": 15.815}, "sites": [["Mg", "1a", 0, 0, 0], ["Mg", "2g", 0, 0, 0.1997], ["Mg", "2g", 0, 0, 0.3955], ["Au", "2h", 0.5, 0.5, 0.1006], ["Au", "2h", 0.5, 0.5, 0.3039], ["Al", "1d", 0.5, 0.5, 0.5]]}}, "values": {"formation_energy_eV_per_atom": -0.478, "energy_above_hull_meV_per_atom": 78, "cohesive_energy_eV_per_atom": 3.06, "band_gap_eV": 0.0, "states_at_fermi_level_per_eV_per_atom": 0.3, "unenhanced_sommerfeld_coefficient_mJ_per_K2_per_mol_of_atoms": 0.71, "density_g_per_cm3": 8.76, "volume_Å3_per_atom": 17.75, "magnetic_order": "none", "formation_energy_with_spin_orbit_eV_per_atom": -0.486, "band_gap_with_spin_orbit_eV": 0.0, "states_at_fermi_level_with_spin_orbit_per_eV_per_atom": 0.3, "dimensions_of_bonding": 3, "is_polar": false, "nearest_neighbours_Å": {"Mg–Au": 2.77, "Mg–Al": 2.91}, "neighbours": {"Mg1": "8 Au at 2.85 Å and 6 Mg (2 at 3.15 and 4 at 3.35 Å)", "Mg2": "8 Au (4 at 2.84 and 4 at 2.88 Å) and 6 Mg (1 at 3.08, 1 at 3.15 and 4 at 3.35 Å)", "Mg3": "4 Au at 2.77 Å, 4 Al at 2.91 Å and 6 Mg (1 at 3.08, 4 at 3.35 and 1 at 3.39 Å)", "Au1": "8 Mg (4 at 2.84 and 4 at 2.85 Å) and 6 Au (1 at 3.18, 1 at 3.20 and 4 at 3.35 Å)", "Au2": "8 Mg (4 at 2.77 and 4 at 2.88 Å), 1 Al at 3.14 Å and 1 Au at 3.20 Å", "Al": "8 Mg at 2.91 Å and 2 Au at 3.14 Å"}, "shortest_distances_of_other_pairs_Å": {"Al–Al": 3.35}, "lowest_mixture_of_other_formulas": [{"formula": "Mg5Au3", "space_group": "I4/mcm", "share_of_atoms": 0.4, "formation_energy_eV_per_atom": -0.542, "structure_is_from": "Alexandria"}, {"formula": "MgAu", "space_group": "Pm-3m", "share_of_atoms": 0.3, "formation_energy_eV_per_atom": -0.61, "structure_is_from": "the Materials Project"}, {"formula": "MgAuAl", "space_group": "Pnma", "share_of_atoms": 0.3, "formation_energy_eV_per_atom": -0.521, "structure_is_by_analogy": true}], "energy_above_that_mixture_meV_per_atom": 78}, "notes_on_the_results": {"notes": ["No lower state came from starting with parallel spins."]}, "run_times": {"relaxation_and_ground_state": ["The learned potential PET-MAD, first guess at the structure, which DFT may not use (10 atoms): 12 s on 4 vCPUs (AMD EPYC).", "r²SCAN single point, 5 runs (10 atoms): from 13 s (256 k-points, light settings) to 29 s (256 k-points, spin-polarised, light settings) on 4 vCPUs (Intel Xeon), summing to 1.8 min.", "r²SCAN relaxation, 2 runs (10 atoms): 13 s (256 k-points, 5 steps) and 17 s (484 k-points, 7 steps) on 16 vCPUs (Intel Xeon).", "r²SCAN single point with band energies (10 atoms, 288 k-points, bands at 141 k-points): 5 s on 16 vCPUs (AMD EPYC).", "r²SCAN single point with density of states (10 atoms, 98 k-points, 784-point k-mesh for the density of states): 25 s on 4 vCPUs (Intel Xeon).", "r²SCAN+SOC single point with density of states (10 atoms, 98 k-points, 784-point k-mesh for the density of states): 38 s on 16 vCPUs (Intel Xeon).", "Together these used 29 vCPU-minutes."]}}